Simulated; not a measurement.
{"formula": "Ti3Sn2O10", "space_group": "Cmm2", "property": "surface energy and band edges", "of": {"face": "(1 1 0)", "terminations": ["5 O, with Ti4Sn at 0.90 Å beneath it as cut", "5 O, with Ti2Sn3 at 0.93 Å beneath it as cut"]}, "method": {"name": "r²SCAN on a slab, with HSE06 for the band edges that are marked so", "program": "dft", "known_error": "In our tests on ten faces, ionisation energies were on average 0.4 eV off in HSE06 and 0.8 in r²SCAN, and up to 1.1 and 1.7 too low (MgO), and seven faces' affinities 0.3 and 0.4 eV off on average, and up to 0.9 and 1.2; the surface energy is untested."}, "notes": ["The cut breaks 8.4 Ti–O (1.96 to 2.02 Å) and 5.6 Sn–O (2.04 to 2.06 Å) bonds per nm², for the two new faces together.", "The slab's two sides differ, so its energy and stress are their means, and any pair of numbers is in the order of the terminations.", "The slab is bare and stoichiometric. A learned potential (PET-OMat) chose its cut and starting positions, from which r²SCAN relaxed it, with its middle held. A reconstruction may have been missed.", "The values leave out spin–orbit coupling.", "The remaining notes are on the crystal's structure and ground state.", "The gap in r²SCAN is typically 20 to 30% too narrow, by our tests."], "caution": "Some of these results are doubtful; see the notes after them.", "values": {"mean_surface_energy_J_per_m2": 1.1, "ionisation_energy_eV": [7.8, 7.95], "electron_affinity_eV": [5.6, 5.75], "ionisation_energy_hse06_eV": [8.6, 8.77], "electron_affinity_hse06_eV": [5.2, 5.37], "mean_tensile_surface_stress_averaged_over_directions_N_per_m": 0.6, "outer_atoms_move_out_from_slab_middle_A": [{"O": 0.05}, {"O": 0.1}]}, "structure": {"cell": {"a": 6.591, "b": 6.597, "c": 15.296}, "sites": [["Ti", "2a", 0, 0, 0], ["Ti", "2a", 0, 0, 0.192], ["Ti", "2a", 0, 0, 0.3916], ["Ti", "2a", 0, 0, 0.591], ["Ti", "2b", 0, 0.5, 0.0917], ["Ti", "2b", 0, 0.5, 0.6894], ["Sn", "2a", 0, 0, 0.791], ["Sn", "2b", 0, 0.5, 0.2893], ["Sn", "2b", 0, 0.5, 0.4926], ["Sn", "2b", 0, 0.5, 0.8946], ["O", "4d", 0.297, 0, 0.3909], ["O", "4d", 0.2999, 0, 0.1869], ["O", "4d", 0.2999, 0, 0.5951], ["O", "4d", 0.3011, 0, 0.9993], ["O", "4d", 0.3088, 0, 0.7879], ["O", "4e", 0, 0.1876, 0.2906], ["O", "4e", 0, 0.1877, 0.4907], ["O", "4e", 0, 0.1913, 0.8978], ["O", "4e", 0, 0.1941, 0.0935], ["O", "4e", 0, 0.1994, 0.6858]], "relaxed_in": "r²SCAN", "starting_structure": "a calculated one from the Materials Project", "slab": {"atoms": 150, "thickness_A": 23.3, "surface_cell": {"a": 4.66, "b": 15.3, "gamma": 90.0}}}, "ground_state": {"method": "r²SCAN", "program": "dft", "energy_above_hull_meV_per_atom": 36, "magnetic_order": "none"}, "notes_on_the_results": {"notes": ["The surface stress isn't converged with thickness: a thinner slab gives 0.8 N/m."]}, "run_times": {"this_property": ["The learned potential PET-OMat, first guess at the structure, which DFT may not use (30 atoms): 10 s on 4 vCPUs (Intel Xeon).", "The learned potential PET-OMat, screening and relaxations of candidate slabs, 3 runs (at most 128 atoms): from 1.7 min (1 face) to 9.6 min (13 faces) on 16 vCPUs, summing to 14 min.", "r²SCAN relaxation in a fixed cell, 6 runs (cell with vacuum): from 51 s (120 atoms, 6 k-points, 6 steps) to 3.6 min (150 atoms, 8 k-points, 10 steps) on 16 vCPUs, summing to 13 min.", "r²SCAN single point, 4 runs: from 42 s (30 atoms, 64 k-points) to 2.9 min (120 atoms, 8 k-points, cell with vacuum) on 4 vCPUs, summing to 7.2 min.", "r²SCAN single point, 9 runs (cell with vacuum): from 15 s (120 atoms, 2 k-points) to 2.8 min (150 atoms, 10 k-points) on 16 vCPUs, summing to 11 min.", "r²SCAN single point with band energies, 3 runs (cell with vacuum): from 4.5 min (150 atoms, 10 k-points, bands at 22 k-points) to 5.1 min (180 atoms, 8 k-points, bands at 14 k-points) on 16 vCPUs (AMD EPYC), summing to 14 min.", "r²SCAN single point with band energies, 2 runs (30 atoms, bands at 1 k-point): 22 s (36 k-points) and 22 s (32 k-points) on 4 vCPUs (AMD EPYC).", "HSE06 single point with band energies (30 atoms, 36 k-points, bands at 1 k-point): 46 s on 16 vCPUs (AMD EPYC).", "HSE06 single point, 3 runs (cell with vacuum): from 99 s (90 atoms, 3 k-points) to 1.9 min (120 atoms, 2 k-points) on 16 vCPUs, summing to 5.4 min.", "Together these used 16 vCPU-hours.", "These runs were for 3 cuts of its faces together."]}}